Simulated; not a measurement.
{"formula": "Ca2[B3O4(OH)4]Cl", "space_group": "P2_1/c", "property": "Bader charges", "method": {"name": "r²SCAN, with Bader's analysis of the density", "program": "our DFT code", "known_error": "In our tests on over 100 crystals, our DFT code's and VASP's mean charges of an element differed by 0.01 e in the median, and by about 0.3 e at most, in perchlorates, where our DFT code's match a calculation with all the electrons."}, "notes": ["Sites are numbered by element in the order of the structure's list, and are given only where an element's atoms differ by 0.05 e or more.", "A Bader charge is not an oxidation state: in a salt it's usually smaller, and in an alloy it also counts how the atoms share the space.", "Our own script averages the atoms' charges, and gives any maximum of the density on a bond between two like atoms of a non-metal or metalloid to those atoms.", "The remaining notes are on the crystal's structure and ground state.", "The gap in r²SCAN is typically 20 to 30% too narrow, by our tests."], "structure": {"cell": {"a": 7.947, "b": 7.238, "c": 12.554, "beta": 93.71}, "sites": [["Ca", "4e", 0.0175, 0.1423, 0.2013], ["Ca", "4e", 0.408, 0.6586, 0.7381], ["H", "4e", 0.1562, 0.2088, 0.9065], ["H", "4e", 0.2693, 0.5433, 0.5311], ["H", "4e", 0.3261, 0.224, 0.116], ["H", "4e", 0.4507, 0.0703, 0.4184], ["B", "4e", 0.1005, 0.7272, 0.5859], ["B", "4e", 0.1701, 0.5872, 0.9285], ["B", "4e", 0.2964, 0.4989, 0.1098], ["O", "4e", 0.0559, 0.1704, 0.8652], ["O", "4e", 0.0719, 0.7207, 0.9749], ["O", "4e", 0.1617, 0.5744, 0.8213], ["O", "4e", 0.1775, 0.6255, 0.1527], ["O", "4e", 0.2109, 0.5588, 0.5964], ["O", "4e", 0.2762, 0.0226, 0.4935], ["O", "4e", 0.2824, 0.1839, 0.6627], ["O", "4e", 0.4719, 0.572, 0.1393], ["Cl", "4e", 0.3965, 0.5624, 0.3855]], "relaxed_in": "r²SCAN", "starting_structure": "a measured one from the Crystallography Open Database"}, "values": {"mean_charges_e": {"Ca": 1.65, "H": 0.61, "B": 2.43, "O": -1.53, "Cl": -0.79}, "charges_of_unlike_sites_e": {"H1": 0.61, "H2": 0.61, "H3": 0.58, "H4": 0.63, "O1": -1.42, "O2": -1.64, "O3": -1.6, "O4": -1.63, "O5": -1.43, "O6": -1.63, "O7": -1.41, "O8": -1.46}, "mean_basin_volumes_Å3": {"Ca": 11.9, "H": 2.1, "B": 1.3, "O": 14.4, "Cl": 28.8}}, "ground_state": {"method": "r²SCAN", "program": "our DFT code", "energy_above_hull_meV_per_atom": 0, "magnetic_order": "none"}, "run_times": {"this_property": ["Our DFT code, r²SCAN single point with Bader charges (72 atoms, 60 k-points): 57 s on 16 vCPUs (AMD EPYC)."]}}